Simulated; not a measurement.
{"formula": "Ba2AuZn4Ge3", "space_group": "P-4m2", "property": "optical response and colour of a metal", "method": {"name": "r²SCAN", "program": "dft", "known_error": "In our tests on 21 metals, its reflectance near 633 nm missed the measured one by 4 percentage points in the median, but by 19 to 28 in copper, TiN and AuAl₂, and in an earlier test by 38 in VN."}, "notes": ["The spectrum is that of independent particles, without local fields or spin–orbit coupling. The free electrons' damping isn't calculated, but taken as 0.1 eV. The transitions between bands are smeared by 0.1 eV, and their lifetimes, which would smooth peaks and dips, are left out.", "A reflectance is a flat surface's at normal incidence, and the colour is that of its mirror reflection in daylight. They and ε are means over polarisations. The film is free-standing and has that mean ε, and the sunlight is AM1.5G. The sphere is far smaller than the wavelength, and a value for a range is a mean over photon energy. The dip is the lowest clear local minimum from 390 to 750 nm, and its place is only rough.", "The lowest plasmon is taken as the first energy at which ε₁ rises through zero with an ε₂ under 2, or under 5 if that zero is sharp. The strongest peak of energy loss can lie far higher. Over 8 eV ε₁ often grazes zero, so the plasmon can be many eV wide, and another zero could have counted. Its energy hasn't been tested against measurement."], "values": {"unscreened_plasma_energy_of_free_electrons_eV": 3.76, "least_unscreened_plasma_energy_over_polarisations_eV": 2.4, "polarisation_of_plasmon_and_onset": "across c", "lowest_plasmon_eV": 11.6, "interband_onset_eV": null, "reflectance_percent": {"450 nm": 53, "550 nm": 53, "633 nm": 50, "650 nm": 49}, "permittivity_at_633_nm": {"ε1": 6.1, "ε2": 20}, "dip_in_reflectance": {"wavelength_nm": 720, "reflectance_percent": 44}, "interband_ε2": {"0.5 eV": 41, "0.75 eV": 27, "1 eV": 31, "1.25 eV": 21, "1.5 eV": 16, "2 eV": 20, "3 eV": 16, "5 eV": 6.8}, "colour_CIELAB": {"L*": 77, "a*": -2, "b*": -1, "C*": 2}, "sunlight_absorbed_by_an_opaque_piece_percent": 44, "daylight_through_a_10_nm_film_percent": 22, "width_of_hyperbolic_range_eV": 0.0, "absorption_of_a_small_sphere_in_water_um2_per_um3": {"400 to 700 nm": 13, "700 to 1350 nm": 6.8}, "mean_interband_ε2_from_800_to_2500_nm": 26}, "structure": {"cell": {"a": 4.58, "c": 10.398}, "sites": [["Ba", "2g", 0, 0.5, 0.2519], ["Au", "1a", 0, 0, 0], ["Zn", "1c", 0.5, 0.5, 0.5], ["Zn", "1d", 0, 0, 0.5], ["Zn", "2g", 0, 0.5, 0.8761], ["Ge", "1b", 0.5, 0.5, 0], ["Ge", "2g", 0, 0.5, 0.6293]], "relaxed_in": "r²SCAN", "starting_structure": "a calculated one from the Alexandria database"}, "ground_state": {"method": "r²SCAN", "program": "dft", "energy_above_hull_meV_per_atom": 29, "magnetic_order": "none"}, "notes_on_the_results": {"notes": ["The free electrons' plasma energy is 3.76 eV (4.3 across c and 2.4 along c). The plasmon is given for light polarised across c, where the crystal conducts best. That polarisation's ε₁ first rises through zero at 1.60 eV, but with an ε₂ of 14 that is too damped to count as a plasmon. The lowest zero that is sharp, or has little loss, is the plasmon at 11.60 eV.", "Up to 8 eV, the mean ε₂ of the transitions between bands has a local peak of 21 at 2.2 eV. For light polarised across c, the ε₂ of the transitions between bands is already over 1 at 0.3 eV, the lowest energy that is looked at, so no onset is given. A clear window, in which it stays under 1 just above the plasmon, is looked for only where the plasmon lies under 5 eV.", "Between 0.5 and 5 eV, a small sphere of it in water absorbs with its most prominent peak at 1.59 eV, where its cross-section for each volume is 10 μm² per μm³ and ε is −0.40 + 14i for the polarisation that absorbs most. By 5 eV that cross-section has risen further, to 83. The sphere's plasmon needs ε₁ near −3.5 and a small ε₂.", "From 0.45 eV to 1.11 eV, ε₁ is negative for one polarisation and positive for another, and that is the widest of several such stretches. But to count as hyperbolic it has to be larger in size than ε₂ in both, and no such range is 0.05 eV wide. Within that stretch it comes nearest at 0.68 eV, where ε is −36 + 31i across c and 23 + 29i along c."]}, "run_times": {"this_property": ["r²SCAN single point with independent-particle optics (10 atoms, 294 k-points, 147-point k-mesh for the optics, 137 bands, k·p interpolation between the k-points): 94 s on 4 vCPUs (AMD EPYC)."]}}